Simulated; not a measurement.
{"formula": "Sc2Pt3In2", "space_group": "C2/m", "property": "plasma frequency and Fermi velocity", "method": {"name": "r²SCAN", "program": "The DFT code and BoltzTraP2 26.3.1", "known_error": "In our tests on 28 metals, its plasma frequencies missed the measured ones by 13% in the median and were mostly too high, most of all in the magnets Fe and FeSn, at 1.7 and 2.6 times the measured."}, "notes": ["BoltzTraP2 interpolated the bands from 3060 irreducible k-points. The sums over the Fermi surface are at 300 K, without spin–orbit coupling. The plasma frequency is Drude's, unscreened. All electrons are taken to have one mean free path λ, which isn't calculated. Correlations that make electrons heavier are left out."], "structure": {"cell": {"a": 7.854, "b": 4.592, "c": 8.011, "beta": 107.18}, "sites": [["Sc", "4i", 0.1295, 0, 0.375], ["Pt", "2a", 0, 0, 0], ["Pt", "4i", 0.2318, 0, 0.7279], ["In", "4i", 0.3845, 0, 0.1381]], "relaxed_in": "r²SCAN", "starting_structure": "a calculated one from the Alexandria database"}, "values": {"plasma_frequency_eV": 3.47, "rms_fermi_velocity_1e5_m_per_s": 4.41, "resistivity_times_mean_free_path_1e-16_ohm_m2": 19.1, "lowest_plasma_frequency_eV": 2.22, "highest_plasma_frequency_eV": 4.16, "resistivity_times_mean_free_path_along_best_axis_1e-16_ohm_m2": 13.8, "resistivity_times_mean_free_path_along_worst_axis_1e-16_ohm_m2": 42.5}, "ground_state": {"method": "r²SCAN", "program": "dft", "energy_above_hull_meV_per_atom": 95, "magnetic_order": "none"}, "notes_on_the_results": {"notes": ["The plasma frequency is 4.16 eV along b, 3.73 at 2° from a and 2.22 at 2° from the normal to the ab plane, with a root mean square of 3.47. On their own k-mesh, these sums have 0.47 states per eV and atom at the Fermi level.", "The resistivity times λ is 13.8 × 10⁻¹⁶ Ω m² along b, 16.4 at 3° from a and 42.5 at 3° from the normal to the ab plane, with a harmonic mean of 19.1."]}, "run_times": {"this_property": ["r²SCAN single point with band energies, 8 runs (7 atoms, 375 k-points): from 9 s (bands at 141 k-points) to 24 s (bands at 1,530 k-points) on 16 vCPUs, summing to 1.9 min.", "BoltzTraP2, band interpolation and Boltzmann transport, 4 runs (7 atoms, 5 bands): from 5 s (141 irreducible k-points) to 46 s (3,060 irreducible k-points) on 4 vCPUs (Intel Xeon), summing to 69 s.", "Together these used 34 vCPU-minutes."]}}